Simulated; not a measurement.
{"formula": "URuAl", "space_group": "P-62m", "property": "orbital make-up of the electronic states", "method": {"name": "r²SCAN, with Löwdin's projections of the states", "program": "our DFT code", "known_error": "In our tests on 61 crystals, our DFT code and VASP agreed within 0.05 eV on a centre and 1 point on a share nine times in ten, but another choice of orbitals often changes a share by 10 to 60% of itself, and typically moves a centre by 0.1 eV, or by 0.3 for an early metal's d and 0.7 for a metal's p."}, "notes": ["Our DFT code projects the states on free atoms' orbitals, made orthogonal by Löwdin's method, and our own script averages over energy, so counts and shares are approximate.", "A shell's centre is the mean energy of the middle 80% of its filled states, over all its element's atoms, and its marks are the means around their 10% and 90% points. Its count includes its share of the bonds, so a formally empty shell has one too.", "Energies are from the Fermi level, and states are counted down to −12 eV, or −17 for U 6d and Al 3p. A shell may have gaps between its marks, so its centre is a mean and needn't be a level. Weight in a distant band can pull a mark far out, and the centre too.", "In reality the 5f states of U are much changed by spin–orbit coupling and by correlation, which are left out, so their figures are only a rough guide.", "Densities of states are of both spins, and are converged to about 5%, except beside narrow peaks and in dips. Those at the Fermi level are averaged over about 0.1 eV, so beside a steep edge they take in its tail.", "The rest of the states lies in shells that aren't named, such as most elements' outer s, or in no orbital, as between the atoms. Most metals' empty p shells aren't projected on, so their neighbours' counts and shares take in part of that weight.", "The d shell of U is wide enough to take in part of the neighbours' states, so its weight in the filled states and at the Fermi level can be too high.", "The remaining notes are on the crystal's structure and ground state.", "A partly filled 5f shell has several states in r²SCAN, and a calculation can end in one that is up to 0.1 eV per atom above the lowest, with another gap and another ranking of the magnetic orders. In our tests, r²SCAN's volumes for metals with moments on uranium ran from 4% too small to 7% too large.", "DFT can miss strong correlation in the 5f bands of uranium, so the real states at the Fermi level may be quite different.", "r²SCAN can give a metal moments that are too large, or that the real one lacks, and can choose the wrong order."], "caution": "The crystal's structure or ground state is in some doubt; see the notes after the results.", "structure": {"cell": {"a": 6.782, "c": 4.157}, "sites": [["U", "3f", 0.4269, 0, 0], ["Ru", "1a", 0, 0, 0], ["Ru", "2d", "1/3", "2/3", 0.5], ["Al", "3g", 0.7687, 0, 0.5]], "relaxed_in": "r²SCAN", "starting_structure": "a calculated one from the Materials Project"}, "values": {"filled_shells": {"U 6d": {"electrons_per_atom": 2.8, "centre_eV": -2.67, "lower_mark_eV": -5.3, "upper_mark_eV": -0.4}, "U 5f": {"electrons_per_atom": 2.8, "centre_eV": -0.87, "lower_mark_eV": -2.5, "upper_mark_eV": -0.2}, "Ru 4d": {"electrons_per_atom": 7.3, "centre_eV": -2.49, "lower_mark_eV": -4.1, "upper_mark_eV": -1.2}, "Al 3p": {"electrons_per_atom": 1.8, "centre_eV": -2.85, "lower_mark_eV": -5.8, "upper_mark_eV": -0.5}}, "states_at_the_fermi_level_per_eV_per_atom": 1.03, "mean_states_per_eV_per_atom_in_ranges_from_the_fermi_level": {"−1.5 to 0 eV": 1.01, "−0.3 to 0 eV": 1.29, "0 to 0.3 eV": 1.04, "0 to 1.5 eV": 1.46}, "shares_at_the_fermi_level_percent": {"U 5f": 47, "U 6d": 20, "Ru 4d": 15, "Al 3p": 11, "the rest": 7}, "states_at_the_fermi_level_per_eV_per_atom_of_its_element": {"U 6d": 0.63, "U 5f": 1.46, "Ru 4d": 0.47, "Al 3p": 0.33}}, "ground_state": {"method": "r²SCAN", "program": "our DFT code", "energy_above_hull_meV_per_atom": 47, "magnetic_order": "ferromagnetic"}, "notes_on_the_results": {"notes": ["Within 1.5 eV of the Fermi level the density of states, per eV and atom and averaged over about 0.1 eV, is highest (3.00) at +1.40 eV. Within 1.5 eV of the Fermi level it is lowest (0.43) at −1.15 eV.", "The remaining notes are on the crystal's structure and ground state.", "The ground state's moments on uranium are the spins alone, without the orbital moments that spin–orbit coupling brings. The real moments on uranium, and their order, may be quite different, and in many such metals they vanish."]}, "run_times": {"this_property": ["Our DFT code, r²SCAN single point with density of states (9 atoms, 324 k-points, 1,936-point k-mesh for the density of states, spin-polarised): 73 s on 16 vCPUs (AMD EPYC)."]}}